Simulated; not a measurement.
{"formula": "C18H18N4O8S2Zn", "space_group": "P-1", "property": "Bader charges", "method": {"name": "r²SCAN+rVV10, with Bader's analysis of the density", "program": "our DFT code", "known_error": "In our tests on over 100 crystals, our DFT code's and VASP's mean charges of an element differed by 0.01 e in the median, and by about 0.3 e at most, in perchlorates, where our DFT code's match a calculation with all the electrons."}, "notes": ["Sites are numbered by element in the order of the structure's list, and are given only where an element's atoms differ by 0.05 e or more.", "A Bader charge is not an oxidation state: in a salt it's usually smaller, and in an alloy it also counts how the atoms share the space.", "Our own script averages the atoms' charges, and gives any maximum of the density on a bond between two like atoms of a non-metal or metalloid to those atoms.", "The remaining notes are on the crystal's structure and ground state.", "In a crystal of molecules, the gap in r²SCAN+rVV10 was typically 35 to 45% narrower than by G₀W₀ in our tests."], "values": {"mean_charges_e": {"N": -1.29, "H": 0.34, "Zn": 1.39, "C": 0.4, "O": -1.27, "S": 0.31}, "charges_of_unlike_sites_e": {"N1": -1.34, "N2": -1.24, "H1": 0.63, "H2": 0.63, "H3": 0.18, "H4": 0.1, "H5": 0.63, "H6": 0.1, "H7": 0.13, "H8": 0.06, "H9": 0.64, "C1": 0.52, "C2": 0.01, "C3": 0.49, "C4": 0.0, "C5": 0.54, "C6": -0.28, "C7": 1.75, "C8": 0.53, "C9": -0.01}, "mean_basin_volumes_Å3": {"N": 14.2, "H": 3.9, "Zn": 9.1, "C": 9.0, "O": 17.0, "S": 23.7}}, "structure": {"cell": {"a": 6.186, "b": 6.727, "c": 12.505, "alpha": 101.95, "beta": 95.27, "gamma": 106.49}, "sites": [["N", "2i", 0.0419, 0.9272, 0.832], ["N", "2i", 0.1102, 0.3091, 0.5876], ["H", "2i", 0.0818, 0.7089, 0.0845], ["H", "2i", 0.2188, 0.7037, 0.9878], ["H", "2i", 0.254, 0.6255, 0.2353], ["H", "2i", 0.2983, 0.2519, 0.4161], ["H", "2i", 0.2864, 0.3516, -0.0212], ["H", "2i", 0.3054, 0.1486, 0.2139], ["H", "2i", 0.3934, 0.9997, 0.8617], ["H", "2i", 0.4299, 0.9043, 0.6633], ["H", "2i", 0.3978, 0.3542, 0.0983], ["Zn", "1a", 0, 0, 0], ["C", "2i", 0.0565, 0.3605, 0.6907], ["C", "2i", 0.0667, 0.8179, 0.6064], ["C", "2i", 0.0717, 0.7537, 0.4883], ["C", "2i", 0.1421, 0.1945, 0.3569], ["C", "2i", 0.146, 0.1385, 0.2448], ["C", "2i", 0.1704, 0.661, 0.3056], ["C", "2i", 0.2351, 0.4436, 0.7915], ["C", "2i", 0.2438, 0.942, 0.7976], ["C", "2i", 0.2627, 0.8895, 0.6866], ["O", "2i", 0.1615, 0.4603, 0.8841], ["O", "2i", 0.1918, 0.8037, 0.0504], ["O", "2i", 0.3086, 0.2584, 0.0269], ["O", "2i", 0.4404, 0.495, 0.7807], ["S", "2i", 0.3211, 0.7459, 0.4355]], "relaxed_in": "r²SCAN+rVV10", "starting_structure": "a measured one from the Crystallography Open Database"}, "ground_state": {"method": "r²SCAN+rVV10", "program": "our DFT code", "energy_above_hull_meV_per_atom": 196, "magnetic_order": "none"}, "notes_on_the_results": {"notes": ["The remaining notes are on the crystal's structure and ground state.", "Its volume ends 6% smaller than in the measured structure from which it began. The calculation leaves out thermal and zero-point expansion."]}, "run_times": {"this_property": ["Our DFT code, r²SCAN+rVV10 single point with Bader charges (51 atoms, 96 k-points): 38 s on 16 vCPUs (AMD EPYC)."]}}